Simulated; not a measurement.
{"formula": "SrZr2F10", "space_group": "C2/c", "property": "Seebeck coefficient against doping and temperature", "of": {"carriers": "electrons"}, "method": {"name": "Boltzmann equation at a constant relaxation time, on HSE06's bands with spin–orbit coupling, as our own script fitted them to its levels and r²SCAN's", "program": "The DFT code and BoltzTraP2 26.3.1", "known_error": "In our only tests with gaps over 1 eV in r²SCAN, on three oxides and TiCoSb, whose gaps reach 2.2 eV, it fell short of all 14 measured coefficients, typically by a third. Our checks add no k-points between the lines that a note describes, so a value can occasionally be off by several times what they show, above all where many bands cross near an edge, as in a supercell."}, "notes": ["Each mass is that of one parabolic band with as many electrons and the same conductivity or Seebeck coefficient.", "While one sign of carrier conducts, the coefficient depends on how the relaxation time changes with energy, and not on its length. The second set of values has scattering in proportion to the density of states, which in doped crystals missed measurements by more, nearly always falling short, and sometimes had the wrong sign.", "The highest power factor is sought among the dopings of 10¹⁷ to 10²¹ per cm³ that give the coefficient the carriers' own sign, and leave the Fermi level within 0.5 eV of the gap.", "Doping only moves the Fermi level in the static crystal's bands, which is crude at 10²¹ per cm³. Phonon drag and polarons are left out, and whether the crystal can be so doped or so heated isn't calculated.", "The remaining notes are on the crystal's structure and ground state.", "The gap of a halide in r²SCAN is typically 25 to 35% too narrow, by our tests."], "caution": "Some of these results are doubtful; see the notes after them.", "structure": {"cell": {"a": 5.801, "b": 15.696, "c": 8.803, "beta": 106.2}, "sites": [["Sr", "4e", 0, 0.0732, 0.25], ["Zr", "8f", 0.1866, 0.3487, 0.0855], ["F", "4e", 0, 0.3127, 0.25], ["F", "4e", 0, 0.8031, 0.25], ["F", "8f", 0.1325, 0.3634, 0.5693], ["F", "8f", 0.134, 0.2116, 0.0699], ["F", "8f", 0.1906, 0.0595, 0.0293], ["F", "8f", 0.2441, 0.4454, 0.2367]], "relaxed_in": "r²SCAN", "starting_structure": "a guess, made by putting other elements into another crystal's structure, and relaxing or resizing it with learned potentials"}, "values": {"net_doping_per_cm3": [1e+18, 1e+19, 1e+20, 1e+21], "seebeck_coefficient_microvolt_per_K": {"300 K": [-676, -478, -280, -91], "600 K": [-738, -539, -341, -147], "900 K": [-770, -571, -373, -175]}, "seebeck_coefficient_with_scattering_by_density_of_states_microvolt_per_K": {"300 K": [-663, -465, -266, -70], "600 K": [-716, -517, -318, -122], "900 K": [-749, -551, -352, -155]}, "seebeck_coefficient_by_axis_microvolt_per_K": {"best conducting": {"300 K": [-682, -483, -285, -99], "600 K": [-748, -550, -352, -158], "900 K": [-780, -581, -383, -185]}, "second": {"300 K": [-664, -465, -266, -67], "600 K": [-707, -509, -310, -106], "900 K": [-732, -534, -335, -131]}, "third": {"300 K": [null, null, null, null], "600 K": [null, null, null, null], "900 K": [null, null, null, null]}}, "conductivity_over_relaxation_time_1e18_per_ohm_m_s": {"300 K": [0.0071, 0.071, 0.71, 6.4], "600 K": [0.0061, 0.061, 0.6, 5.4], "900 K": [0.0051, 0.051, 0.5, 4.6]}, "conductivity_over_relaxation_time_by_axis_1e18_per_ohm_m_s": {"best conducting": {"300 K": [0.015, 0.15, 1.5, 14], "600 K": [0.013, 0.14, 1.3, 13], "900 K": [0.012, 0.12, 1.2, 11]}, "second": {"300 K": [0.0065, 0.065, 0.64, 5.1], "600 K": [0.0046, 0.046, 0.45, 3.6], "900 K": [0.0033, 0.033, 0.32, 2.6]}, "third": {"300 K": [null, null, null, null], "600 K": [null, null, null, null], "900 K": [null, null, null, null]}}, "fermi_level_above_the_conduction_band_bottom_eV": {"300 K": [-0.15, -0.09, -0.03, 0.07], "600 K": [-0.35, -0.23, -0.1, 0.04], "900 K": [-0.56, -0.38, -0.2, 0.0]}, "conductivity_mass_in_electron_masses": {"300 K": [3.9, 3.9, 4.0, 4.4], "600 K": [4.7, 4.7, 4.7, 5.2], "900 K": [5.6, 5.6, 5.6, 6.2]}, "seebeck_mass_in_electron_masses": {"300 K": [4.1, 4.1, 4.0, 3.2], "600 K": [3.3, 3.3, 3.3, 3.0], "900 K": [2.8, 2.8, 2.8, 2.6]}, "highest_power_factor_over_relaxation_time_1e10_W_per_m_K2_s": {"300 K": 7.3, "600 K": 12, "900 K": 14}, "doping_at_that_power_factor_per_cm3": {"300 K": 4e+20, "600 K": 7e+20, "900 K": 9e+20}, "seebeck_coefficient_at_that_power_factor_microvolt_per_K": {"300 K": -172, "600 K": -178, "900 K": -188}, "gap_of_these_bands_eV": 8.22}, "ground_state": {"method": "r²SCAN", "program": "dft", "energy_above_hull_meV_per_atom": 26, "magnetic_order": "none"}, "notes_on_the_results": {"notes": ["The bands are r²SCAN's, corrected by a fit to HSE06's own levels at 36 k-points. Near the edges the fit misses a point that is left out of it by about 2 meV, on average.", "The bands have a gap of 8.22 eV, against a gap of 6.70 eV in r²SCAN with spin–orbit coupling.", "Within 0.3 eV of their bottom, the conduction bands have minima at Γ (one valley) and at the zone-boundary point k = (0, 0, 0.5) (one valley, 0.14 eV higher). Here k is in the reciprocal axes of the conventional cell. Valleys with a barrier of under 15 meV between them count as one. Where two bands cross, the interpolation can make the crossing look like a valley.", "The sums count the calculated bands' states within 1.2 eV of the band edges, with BoltzTraP2's limit on the Fermi function's argument (fd._FD_XMAX) set to 60. For the second set, our script finds the mean squared velocity at each energy in bins of 0.005 meV, on up to eight randomly shifted k-meshes.", "BoltzTraP2 interpolated the bands from 1,005 k-points that symmetry leaves distinct, and misses further points near the edges by about 1 meV. The crystal's lattice planes lie up to 8.5 Å apart, so each k-point near a band edge was put on a line of 16 across the zone, at right angles to those planes. As a check, the sums were repeated with lines of half as many, and with a Fourier series that is smoother from one line to the next, each time with other random shifts. That changes the given tables of Seebeck coefficients and conductivities by 5% or less, with a coefficient's size taken as at least 86 μV/K and at most 500. Any that it changes by over 5%, or doesn't give, is null, as is an axis's coefficient wherever its conductivity is. So is any mass or power factor that rests on one, or itself changes by over 10%, or whose best doping isn't settled. The values along an axis are null wherever it conducts under 2% as well as the best, since the fit's errors of a few meV can exceed the bands' own dispersion along it.", "The values without an axis are for grains of all orientations side by side. In so low a symmetry the axes are the conductivity's principal ones, which are found anew at each doping and temperature. It can conduct under 5% as well along the third as it does at best, so the coefficient there is of little use."]}, "run_times": {"this_property": ["r²SCAN+SOC single point with band energies, 4 runs (26 atoms, 24 k-points): from 16 s (bands at 6 k-points) to 73 s (bands at 39 k-points) on 16 vCPUs (Intel Xeon), summing to 3.3 min.", "Gaussian-process model of a hybrid's correction to the bands, 3 runs: 1 to 2 s each on 4 vCPUs (AMD EPYC), summing to 5 s.", "HSE06+SOC single point with band energies, 4 runs (26 atoms, 12 k-points, light settings): from 73 s (bands at 6 k-points) to 2.7 min (bands at 9 k-points) on 32 vCPUs, summing to 8.0 min.", "r²SCAN+SOC single point with band energies, 13 runs (26 atoms, 24 k-points): from 54 s to 5.2 min (both of those: bands at 72 k-points) on 16 vCPUs (Intel Xeon), summing to 33 min.", "BoltzTraP2, band interpolation and Boltzmann transport, 3 runs (26 atoms, 31 bands): from 44 s to 57 s (both of those: 1,005 irreducible k-points) on 4 vCPUs (AMD EPYC), summing to 2.5 min.", "BoltzTraP2, band interpolation and search for valleys (26 atoms, 31 bands, 79 irreducible k-points): 3 s on 4 vCPUs (AMD EPYC).", "Together these used 14 vCPU-hours."]}}